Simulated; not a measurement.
{"formula": "Ti6Rh5Pd", "space_group": "Immm", "property": "magnetic moments under pressure", "method": {"name": "r²SCAN, from cells of slightly less and more volume with the shape and atoms relaxed, at 0 K", "program": "dft", "known_error": "In our tests of r²SCAN on three strongly magnetic metals, the net moment's fall with pressure was within 12% of the measured one in two of them, but three times too small in YFe₂, and in 29 crystals whose d ln m/d ln V was 1 or more, another meta-GGA found no magnetic order in half, and typically differed by a factor of two in the rest."}, "caution": "Some of these results are doubtful; see the notes after them.", "values": {"log_moment_slope_with_log_volume": 1.94, "hydrostatic_bulk_modulus_GPa": 197}, "structure": {"cell": {"a": 4.139, "b": 6.946, "c": 12.395}, "sites": [["Ti", "4g", 0, 0.2421, 0], ["Ti", "8l", 0, 0.2533, 0.3317], ["Rh", "2b", 0, 0.5, 0.5], ["Rh", "4i", 0, 0, 0.1691], ["Rh", "4j", 0.5, 0, 0.3373], ["Pd", "2c", 0.5, 0.5, 0]], "relaxed_in": "r²SCAN", "starting_structure": "a calculated one from the Alexandria database"}, "ground_state": {"method": "r²SCAN", "program": "dft", "energy_above_hull_meV_per_atom": 34, "magnetic_order": "antiferromagnetic"}, "notes_on_the_results": {"notes": ["With 2% less and more volume (steps of 0.02 in ln V), and the shape and atoms relaxed, in the same magnetic order, the pressure changes by +4.13 and −3.77 GPa, which is a bulk modulus of 197 GPa. Each 1% of volume changes a by 0.35%, b by 0.32% and c by 0.34%.", "The integral of the spin density's size, which is 0.24 μB per atom, changes by −3.89% when squeezed and by +3.88% when stretched, so d ln m/d ln V is 1.94.", "A small strain leads to a lower energy, so the structure may be unstable, and these results are for it with its symmetry kept.", "The remaining notes are on the crystal's structure and ground state.", "Only some starts reach its moments, and DFT often gives such a metal moments that the real one lacks, so this one's may not be real."]}, "run_times": {"this_property": ["r²SCAN relaxation in a fixed cell, 6 runs (24 atoms, 270 k-points, spin-polarised): from 1.8 min (1 step) to 2.9 min (3 steps) on 16 vCPUs (Intel Xeon), summing to 14 min."]}}